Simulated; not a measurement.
{"formula": "FeSnF4", "space_group": "P-1", "property": "relaxed structure and formation energy", "method": {"name": "r²SCAN+U (U = 2.5 eV on Fe)", "program": "dft", "known_error": "On oxides and halides with a U in our tests, it missed measured formation enthalpies by 0.03 eV per atom and volumes by 1% on average. Its competing phases and elements may have used one too. Put on one zero, their energies agreed within 0.13 meV per atom in nine of ten, but about one magnetic run in fifty ended in another state."}, "notes": ["A learned potential took the relaxation's first steps, and DFT finished it. No distortion of lower symmetry was looked for, except any that an order of spins or orbitals brings, so the crystal may be unstable against one.", "The values with spin–orbit coupling rest on a further run, with no atom moved and the spins started along c. All the others leave it out.", "The hull is built from a list of measured and predicted phases of these elements, in the same method. Most of those were relaxed by a learned potential and then loosely by DFT, which in a few left the potential's cell as it was.", "The energies of the metals with a U, and of O₂, F₂ and Cl₂, each have a shift that is fitted to measured formation enthalpies.", "In our tests on fluorides of Cr and Co, the method favoured the metal's higher valence by about 0.2 eV per metal atom, which bears on the energy above the hull.", "A label such as Fe1 counts that element's sites, in the structure's order.", "The formation energy is relative to Fe's fitted energy, grey Sn and F₂'s fitted energy.", "Our list of phases has no other structure of this formula, so none was compared.", "Its gap is called direct or indirect in the zone of the magnetic cell, which is twice as large as the crystal's primitive cell and folds its bands.", "In our tests on five chlorides and bromides, the gap in r²SCAN with a U was up to 1.5 eV too narrow. We have tested no fluoride, whose gap may be several eV too narrow.", "r²SCAN+U can choose the wrong magnetic order, or give one to a crystal that really has none."], "caution": "Some of these results are doubtful; see the notes after them.", "values": {"formation_energy_eV_per_atom": -2.46, "energy_above_hull_meV_per_atom": 19, "band_gap_eV": 2.5, "gap_is_direct": true, "least_direct_gap_eV": 2.5, "density_g_per_cm3": 4.98, "volume_Å3_per_atom": 13.93, "magnetic_order": "antiferromagnetic", "kind_of_order_is_decided_in_this_method": true, "net_moment_μB_per_formula_unit": 0.0, "formation_energy_with_spin_orbit_eV_per_atom": -2.454, "band_gap_with_spin_orbit_eV": 2.48, "dimensions_of_bonding": 3, "is_polar": false, "nearest_neighbours_Å": {"Fe–F": 1.97, "Sn–F": 2.12}, "neighbours": {"Fe1 and Fe2": "6 F at 1.97 to 2.18 Å [FeF₆ octahedron, uneven bonds, angles 80 to 100°]", "Sn": "6 F at 2.12 to 2.81 Å [1 more F at 3.05 Å]", "F1": "1 Fe at 2.14 Å and 2 Sn at 2.26 Å", "F2": "2 Sn at 2.12 and 2.50 Å and 1 Fe at 2.18 Å", "F3 and F4": "2 Fe at 1.97 to 2.15 Å (129 to 131° apart) and 1 Sn at 2.56 to 2.81 Å"}, "shortest_distances_of_other_pairs_Å": {"Fe–Sn": 3.7, "Fe–Fe": 3.71, "Sn–Sn": 3.73}, "lowest_mixture_of_other_formulas": [{"formula": "FeF2", "space_group": "P4_2/mnm", "share_of_atoms": 0.5, "formation_energy_eV_per_atom": -2.537, "structure_is_from": "the Materials Project"}, {"formula": "SnF2", "space_group": "Pbcn", "share_of_atoms": 0.5, "formation_energy_eV_per_atom": -2.42, "structure_is_from": "our own calculations"}], "energy_above_that_mixture_meV_per_atom": 19}, "structure": {"cell": {"a": 5.11, "b": 5.433, "c": 6.808, "alpha": 71.26, "beta": 69.96, "gamma": 89.39}, "sites": [["Fe", "1a", 0, 0, 0], ["Fe", "1e", 0.5, 0.5, 0], ["Sn", "2i", 0.2339, 0.7371, 0.5365], ["F", "2i", 0.017, 0.9805, 0.3141], ["F", "2i", 0.1756, 0.4656, 0.3169], ["F", "2i", 0.2311, 0.349, 0.873], ["F", "2i", 0.3699, 0.8368, 0.8727]], "relaxed_in": "r²SCAN+U (U = 2.5 eV on Fe)", "before_relaxation": {"source": "a calculated one from the Alexandria database", "space_group": "P-1", "cell": {"a": 5.215, "b": 5.566, "c": 6.831, "alpha": 71.67, "beta": 70.02, "gamma": 89.58}, "sites": [["Fe", "1a", 0, 0, 0], ["Fe", "1e", 0.5, 0.5, 0], ["Sn", "2i", 0.2294, 0.7344, 0.5437], ["F", "2i", 0.0233, 0.9811, 0.3097], ["F", "2i", 0.1813, 0.4651, 0.3143], ["F", "2i", 0.2445, 0.3409, 0.8664], ["F", "2i", 0.3565, 0.8271, 0.8678]]}}, "notes_on_the_results": {"notes": ["Through its 6 F, each Fe shares edges with 2 Sn, and corners with 4 Fe (Fe–F–Fe 129 to 131°) and 4 Sn. Through its 6 F, Sn shares edges with 2 Fe and 2 Sn, and corners with 4 Fe.", "The SnF₂ in the mixture lies 4 meV per atom below a measured form, which is in space group C2/c (COD 1523455).", "The relaxed crystal is itself among the listed phases, one from Alexandria.", "Occupations of the d shells' natural orbitals, out of 1 for each spin, with U = 2.5 eV on Fe: Fe1, majority 1.00 × 3, 0.99 × 2 and minority 0.99, 0.10, 0.06, 0.03 × 2; Fe2, majority 1.00 × 4, 0.99 and minority 0.99, 0.10, 0.05, 0.03 × 2.", "The electrons with a U may settle in several states, and this is the lowest that a search found in this cell."]}, "run_times": {"relaxation_and_ground_state": ["The learned potential PET-OMat, first guess at the structure, which DFT may not use (12 atoms): 8 s on 4 vCPUs (Intel Xeon).", "r²SCAN+U single point, 12 runs: from 9 s (12 atoms, 72 k-points, light settings) to 47 s (12 atoms, 60 k-points, spin-polarised) on 4 vCPUs, summing to 4.6 min.", "r²SCAN+U single point, 16 runs (spin-polarised): from 8 s (12 atoms, 80 k-points, light settings) to 61 s (24 atoms, 144 k-points) on 16 vCPUs (AMD EPYC), summing to 4.8 min.", "r²SCAN+U search for the lowest filling of the orbitals, 2 runs (spin-polarised, light settings): 24 s (24 atoms, 9 k-points) and 55 s (12 atoms, 18 k-points) on 4 vCPUs (AMD EPYC).", "r²SCAN+U relaxation (12 atoms, 60 k-points, spin-polarised, 7 steps): 21 s on 16 vCPUs (AMD EPYC).", "r²SCAN+U single point with band energies, 3 runs (24 atoms, spin-polarised): from 10 s (18 k-points, bands at 14 k-points) to 65 s (144 k-points, bands at 133 k-points) on 16 vCPUs (AMD EPYC), summing to 1.9 min.", "r²SCAN+U+SOC single point with band energies (24 atoms, 18 k-points, bands at 14 k-points): 3.2 min on 16 vCPUs (AMD EPYC).", "Together these used 3.1 vCPU-hours."]}}